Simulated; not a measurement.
{"formula": "Ca2Si9B36C", "space_group": "Cm", "property": "lattice thermal conductivity", "of": {"temperature_K": 600}, "method": {"name": "the phonons' Boltzmann equation with three-phonon, four-phonon and isotope scattering but none by electrons, and wave-like tunnelling between branches, on forces from r²SCAN", "program": "The DFT code, phono3py 4.13 and FourPhonon 1.3, with our own scripts for the force constants", "known_error": "In our test on six metals, against the lattice's part in published calculations that have the electrons' scattering, three came within 15% and three were about 2 to 4 times too high, and four carbides and nitrides that we checked for their high values were 4 to 9 times too high."}, "notes": ["The conductivity is a mean over directions, for the perfect lattice as it is at 0 K, whether or not that survives to this temperature.", "The force constants were fitted to the forces in 142 randomly displaced supercells, without the long-range forces of Born charges, which need a gap.", "In r²SCAN the crystal has no gap, or one of under 0.1 eV. Heat that electrons carry, which is most of a good metal's, is left out, and so is their scattering of phonons. In our test, InAs, InSb and black phosphorus, whose calculated gaps are under 0.1 eV, came within 13% of their measured conductivities. Cu, TiC and θ-TaN came within 15% of the lattice's part in published calculations that have that scattering, but W was 4 times as high. Al was about 2 to 3.5 times as high as published even without it. TiN, HfN, TaC and NbC, which were checked for their high values, were 4 to 9 times as high as published lattice parts.", "The strongest bonds set the cubic forces' share, which says little of a loosely held atom.", "The carriers' medians are weighted by the heat that each mode carries, and that of the free path needn't be the product of the other two. These medians follow whichever modes still carry the heat, so more scattering can raise them.", "Branches are counted from the lowest at each wavevector.", "The phonons' mesh has 90 wavevectors, and a listed mode's share of the heat is that of all its equivalent wavevectors together. The modes nearest Γ also stand for the longer waves that the mesh misses, so their shares, and those of the lowest frequencies, depend on the mesh.", "Tunnelling between branches is in the conductivity, and is left out of the shares of the heat and of the medians.", "The crystal is taken as perfectly ordered, and any mixing of its elements on one kind of site, as in a solid solution, would usually lower the conductivity, and greatly if their masses differ widely.", "The heat capacity and the diffusivity too are the vibrations' alone.", "The supercells' electrons are smeared by 0.2 eV, which weakens any anomaly that comes from the Fermi surface.", "Wavevectors q are in the reciprocal axes of the conventional cell."], "caution": "Some of these results are doubtful; see the notes after them.", "structure": {"cell": {"a": 12.484, "b": 10.083, "c": 8.013, "beta": 105.21}, "sites": [["Ca", "4b", -0.0003, 0.2507, 0.0001], ["Si", "2a", 0.0123, 0, 0.8413], ["Si", "2a", 0.1797, 0, 0.071], ["Si", "2a", 0.3216, 0, 0.9285], ["Si", "2a", 0.4866, 0, 0.1627], ["Si", "2a", 0.7066, 0, 0.5454], ["Si", "4b", 0.2108, 0.1933, 0.2467], ["Si", "4b", 0.2871, 0.1941, 0.7553], ["B", "2a", 0.6274, 0, 0.0666], ["B", "2a", 0.7433, 0, 0.7999], ["B", "2a", 0.7664, 0, 0.2238], ["B", "2a", 0.8753, 0, 0.9453], ["B", "4b", 0.0096, 0.1518, 0.6739], ["B", "4b", 0.037, 0.084, 0.4781], ["B", "4b", 0.0524, 0.3228, 0.6992], ["B", "4b", 0.0892, 0.2145, 0.375], ["B", "4b", 0.0952, 0.3537, 0.507], ["B", "4b", 0.1289, 0.2002, 0.6075], ["B", "4b", 0.1409, 0.4097, 0.8757], ["B", "4b", 0.2168, 0.3572, 0.0907], ["B", "4b", 0.2844, 0.3552, 0.92], ["B", "4b", 0.3608, 0.4097, 0.1295], ["B", "4b", 0.3676, 0.2062, 0.3942], ["B", "4b", 0.3971, 0.3687, 0.4848], ["B", "4b", 0.4066, 0.2203, 0.6238], ["B", "4b", 0.4458, 0.3252, 0.3002], ["B", "4b", 0.4607, 0.0863, 0.5212], ["B", "4b", 0.4848, 0.1558, 0.324], ["C", "2a", 0.816, 0, 0.4347]], "relaxed_in": "r²SCAN", "starting_structure": "a guess, made by putting other elements into another crystal's structure, and relaxing or resizing it with learned potentials"}, "values": {"conductivity_W_per_m_K": 13, "conductivity_by_axis_W_per_m_K": {"a": 14, "b": 11, "c": 14}, "isotopically_pure_conductivity_W_per_m_K": 13, "conductivity_in_100_nm_grains_W_per_m_K": 6.5, "conductivity_by_axis_within_one_100_nm_grain_W_per_m_K": {"a": 6.5, "b": 6.0, "c": 6.8}, "frequency_below_which_heat_is_carried_in_100_nm_grains_cm-1": {"50%": 123, "90%": 267}, "percent_of_heat_by_the_lowest_three_branches_in_100_nm_grains": 77, "lattice_thermal_diffusivity_mm2_per_s": 3.8, "isochoric_heat_capacity_MJ_per_m3_K": 3.39, "heat_carriers": {"median_free_path_nm": 100, "median_speed_km_per_s": 6.3, "median_lifetime_ps": 15, "percent_of_heat_capacity_that_carries_half_the_heat": 0.28}, "frequency_below_which_heat_is_carried_cm-1": {"50%": 105, "90%": 180}, "percent_of_heat_by_frequency_cm-1": {"0 to 100": 42, "100 to 150": 43, "150 to 200": 7, "200 to 250": 2, "250 to 300": 3, "over 300": 3}, "percent_of_heat_by_branch": {"1": 33, "2": 32, "3": 23, "4": 1, "5": 1, "6": 0, "7 to 144": 10}, "modes_that_carry_the_most_heat": [{"branch": 3, "at": "q = (0, 0, 1/5)", "equivalent_wavevectors": 2, "frequency_cm-1": 96, "speed_km_per_s": 11, "lifetime_ps": 18, "percent_of_heat": 5.0}, {"branch": 3, "at": "q = (1/3, 0, 0)", "equivalent_wavevectors": 2, "frequency_cm-1": 105, "speed_km_per_s": 11, "lifetime_ps": 15, "percent_of_heat": 4.8}, {"branch": 2, "at": "q = (1/3, 0, 0)", "equivalent_wavevectors": 2, "frequency_cm-1": 70, "speed_km_per_s": 7.5, "lifetime_ps": 33, "percent_of_heat": 4.8}, {"branch": 3, "at": "q = (1/3, 0, −1/5)", "equivalent_wavevectors": 2, "frequency_cm-1": 123, "speed_km_per_s": 10, "lifetime_ps": 16, "percent_of_heat": 4.3}, {"branch": 1, "at": "q = (0, 0, 1/5)", "equivalent_wavevectors": 2, "frequency_cm-1": 64, "speed_km_per_s": 7.2, "lifetime_ps": 32, "percent_of_heat": 3.9}, {"branch": 1, "at": "q = (0, 1/3, 0)", "equivalent_wavevectors": 2, "frequency_cm-1": 69, "speed_km_per_s": 6.2, "lifetime_ps": 29, "percent_of_heat": 3.9}, {"branch": 2, "at": "q = (0, 0, 1/5)", "equivalent_wavevectors": 2, "frequency_cm-1": 65, "speed_km_per_s": 7.6, "lifetime_ps": 28, "percent_of_heat": 3.7}, {"branch": 3, "at": "q = (0, 1/3, 0)", "equivalent_wavevectors": 2, "frequency_cm-1": 124, "speed_km_per_s": 9.7, "lifetime_ps": 11, "percent_of_heat": 3.7}], "heat_capacity_weighted_anharmonic_linewidth_percent_of_frequency": 0.84, "cubic_forces_at_classical_thermal_displacements_percent_of_harmonic": 20, "four_phonon_percent_of_heat_carrying_phonons_scattering": 3, "tunnelling_percent_of_conductivity": 5}, "ground_state": {"method": "r²SCAN", "program": "dft", "energy_above_hull_meV_per_atom": 21, "magnetic_order": "none"}, "notes_on_the_results": {"notes": ["Its phonons live so long that scattering by electrons, which is left out, may well dominate. So the conductivity may be several times too high, and fall too fast with temperature.", "The conductivity would be 3% higher without four-phonon scattering, and unchanged in the relaxation-time approximation.", "Our own correction for the longest sound waves, which phono3py's mesh samples poorly, gives 25% of the conductivity.", "The grains' walls are taken to scatter every phonon. The conductivity in grains includes 0.71 W/(m K) of tunnelling, which was calculated again with the walls' scattering added to the modes' widths. The values by axis within one grain include tunnelling.", "Tunnelling isn't calculated again for the mean values without four-phonon scattering and with one isotope of each element, but is held at 0.71 W/(m K).", "By the fitted force constants, the lowest optical mode at Γ is 171 cm⁻¹, with 88% of its kinetic energy on Ca; and the lowest mode of the waves that double the cell, at the zone-boundary point q = (1, 0, 0), is 124 cm⁻¹, with 43% of its kinetic energy on Ca, 38% on B and 19% on Si. A mode can be low because its atoms are heavy, so these shares needn't show which atom is held most loosely.", "A separate calculation of its harmonic spectrum, by frozen waves, found no imaginary mode at its own wavevectors.", "The remaining notes are on the crystal's structure and ground state.", "The ground state's Fermi level lies about 0.3 eV below a gap of about 2.2 eV, with 2 holes between them for every 48 atoms. A functional without exact exchange, or a high symmetry, can spread out a carrier that the real crystal traps."]}, "run_times": {"this_property": ["Drawing of randomly displaced supercells: 14 s on 4 vCPUs (Intel Xeon).", "r²SCAN single point, 146 runs: from 18 s (144 atoms, 9 k-points) to 6.1 min (240 atoms, 36 k-points) on 16 vCPUs (Intel Xeon), summing to 3.0 h.", "phono3py and FourPhonon, phonon Boltzmann transport with three-phonon scattering and randomly sampled four-phonon processes, after a fit of force constants to given forces (48 atoms, 90 three-phonon q-points): 75 min on 16 vCPUs (Intel Xeon).", "Together these used 68 vCPU-hours."]}}